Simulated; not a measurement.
{"step": "CH3NH2* → CH3* + NH2*", "face": "β-Mo₂N(001)", "about": "Part of a network of reactions for the thermal atomic layer deposition of Mo2N on itself. The slab was cut from the crystal at rev-vdW-DF2's lattice (a = 4.244, c = 7.987 Å), and is 10.3 Å thick, with its lowest 67% of atoms held and Mo and N outermost. In rev-vdW-DF2 it had the lowest surface energy of 12 endings with the film's own formula, of 8 low-index faces that aren't polar, each in its smallest cell. In rev-vdW-DF2's tests of this slab with Cl, CO and an adatom, a finer k-mesh than the energies' moved an energy of adsorption by up to 0.03 eV (1.3%), a wider cell (where the site was the same) by 0.01 eV (0.4%), and more held layers by 0.01 eV (0.6%), where the percentages are of those energies' mean size. In rev-vdW-DF2 3.5% of the bulk crystal's phonon modes are imaginary, down to 125i cm⁻¹, so it may distort, though this slab didn't. By that functional's static energies this ending would take up more N wherever the film is stable, so a lone fragment here binds to a face that would probably be partly covered. Vibrations are taken on a rigid slab, so by the reduced mass the stretch of a bond to one of its N, other than H's, can be a quarter or more too low. The film is taken to be this form of the crystal, though it may grow in another, or be amorphous.", "method": "Plane-wave PAW DFT in our DFT code. rev-vdW-DF2 made the structures and vibrations, from starts that learned potentials proposed, and r²SCAN+rVV10, optB88-vdW and RPBE are single points on those structures. optB88-vdW is close kin to rev-vdW-DF2, so their agreement shows little, and RPBE has no dispersion, so it binds large fragments too weakly. A star marks what is adsorbed. Each fragment is alone in its cell on a clean face, where a film that grows is crowded and rough. Energies are electronic, with no zero-point energy unless they say so. The slab is Mo72N36, with its lowest 72 atoms held, in a cell of 1.08 nm² by 27.5 Å, with a dipole correction. Its k-mesh is 2×2 shifted for structures and 3×3 shifted for energies, which are extrapolated from a Gaussian smearing of 0.2 eV. Each energy had a search for lower electronic states. rev-vdW-DF2's also tested for a magnet, and the other methods have spin only where it found one. Wavenumbers are with the slab held still, so by the reduced mass the stretch of a bond to one of its atoms is too low, by up to about half where that atom is much the lighter. Reactants and products are each at their lowest found, and apart, from runs that aren't among those timed here. Free molecules and solids were relaxed in rev-vdW-DF2 too, in cells and meshes of their own, and each method has one cutoff for them and the slab. Atoms count as bonded within 1.22 times the sum of their covalent radii plus 0.1 Å, and hollows of different stacking aren't told apart.", "search": "The learned potential PET-MAD began 18 scans and 40 guesses with the bonds half made, and refined the lowest, which it also tried at 24 other places. Another learned potential climbed from 32 copies of the lowest tops. DFT tried 2 of the lowest paths, and a lower one may exist. Moves between sites and conformers are taken to be faster than the step. One calculator jumped between all these structures, which is the likely cause of any warning on its trajectory's energy.", "known_errors": ["Against 15 barriers of small molecules on Ru, Rh, Ir and NiAl, derived from measurements (three are those of functionals that match molecular beams, one of them RPBE), the mean absolute error was 0.41 eV (46% of the mean size) in rev-vdW-DF2, 0.50 (55%) in r²SCAN+rVV10, 0.35 (39%) in optB88-vdW and 0.16 (18%) in RPBE. On average rev-vdW-DF2 put the 7 from the gas 0.56 eV (77%) too low, the 5 splittings on the surface 0.29 eV (31%) too low and the 3 recombinations 0.28 eV (22%) too high. In rev-vdW-DF2, 29 differences between them of over 0.2 eV (0.87 on average) were 58% off, and 86% had the right sign. So rev-vdW-DF2 missed our pass mark (0.2 eV and 25%, with differences under 50% off and 85% right in sign). RPBE met it. Trends between faces are barely tested. No measured case had a halogen, a precursor or a large ligand, or was on Mo or a silicide.", "A random 162 steps were searched again on PET-MAD alone, about three times as hard and from another seed. In rev-vdW-DF2 its top was over 0.1 eV lower (about 14% of a typical barrier) in 24, and that much higher in 11. Only 10 of the lower ones were converged saddles that lead to the products, and those were at most 0.5 eV lower.", "As a test of the program alone, VASP made r²SCAN+rVV10 single points on the same structures for 1099 steps of smaller fragments without spin. Its barriers differed from our DFT code's by a mean 0.004 eV (0.6% of their mean size), and by at most 0.03."], "outcome": "The top is a saddle that was converged on DFT's forces, with a negative curvature along its mode. DFT relaxations from its two sides gave the structures before and after it. Those could stop at 0.05 eV/Å, so either may be a shelf and no true minimum.", "top_above_the_reactants_eV": {"rev-vdW-DF2": 2.1, "r²SCAN+rVV10": 2.25, "optB88-vdW": 2.12, "RPBE": 2.33, "range": "0.23 eV, 10% of their mean size (0.15 eV without RPBE)"}, "top_above_the_free_molecule_eV": {"rev-vdW-DF2": 0.62, "r²SCAN+rVV10": 0.68, "optB88-vdW": 0.6, "RPBE": 1.58, "range": "0.98 eV, 113% of their mean size (0.08 eV without RPBE)", "signs": "agree"}, "reaction_energy_eV": {"rev-vdW-DF2": -0.43, "r²SCAN+rVV10": -0.55, "optB88-vdW": -0.42, "RPBE": -0.18, "range": "0.37 eV, 94% of their mean size (0.13 eV without RPBE)", "signs": "agree"}, "rates": {"about": "By transition-state theory, at kT/h over the highest in free energy of the top and the two sides, with no tunnelling, diffusion or count of equivalent paths. Where two fragments meet, a constant is per site, and is to be multiplied by both coverages. The adsorbate's atoms vibrate harmonically on a rigid slab, with imaginary modes and those under 50 cm⁻¹ raised to that, which understates the entropy of what is loosely bound.", "°C": [200, 300, 400], "forward": {"rev-vdW-DF2_zero_point_change_to_the_top_eV": -0.18, "rev-vdW-DF2_prefactor_over_the_top_at_300_°C_per_s": "1.2e+13", "log10_rate_constant_per_s": {"rev-vdW-DF2": [-7.4, -3.7, -1.1], "r²SCAN+rVV10": [-9.0, -5.1, -2.3], "optB88-vdW": [-7.6, -3.9, -1.3], "RPBE": [-9.9, -5.8, -2.9], "range": [2.5, 2.1, 1.8], "range_without_RPBE": [1.6, 1.4, 1.2]}}, "backward": {"rev-vdW-DF2_zero_point_change_to_the_top_eV": -0.01, "rev-vdW-DF2_prefactor_over_the_top_at_300_°C_per_s": "4.2e+13", "log10_rate_constant_per_s": {"rev-vdW-DF2": [-13.3, -8.5, -5.2], "r²SCAN+rVV10": [-16.2, -10.9, -7.2], "optB88-vdW": [-13.4, -8.6, -5.3], "RPBE": [-13.1, -8.4, -5.1], "range": [3.1, 2.5, 2.1], "range_without_RPBE": [2.9, 2.4, 2.0]}}, "from_the_gas": {"about": "Of an ideal gas that is trapped at every collision, and then either leaves or takes this step, on 15 sites a nm².", "collisions_per_site_and_s_at_10_Pa": [14000.0, 13000.0, 12000.0], "log10_chance_per_collision": {"rev-vdW-DF2": [-9.4, -8.2, -7.4], "r²SCAN+rVV10": [-10.0, -8.8, -7.8], "optB88-vdW": [-9.3, -8.1, -7.3], "RPBE": [-19.7, -16.7, -14.6], "range": [10.4, 8.6, 7.3], "range_without_RPBE": [0.7, 0.7, 0.5]}}}, "in_rev-vdW-DF2": {"apart": {"CH3NH2*": "N to 1 Mo", "CH3*": "C to 2 Mo; H to 1 Mo", "NH2*": "N to 2 Mo"}, "along_the_path": {"before": {"eV_against_the_top_on_the_structures_mesh": -2.09, "parting_C1–N5_Å": 1.48, "bonded": "N to 1 Mo"}, "top": {"eV_against_the_top_on_the_structures_mesh": 0.0, "parting_C1–N5_Å": 1.95, "bonded": "C to 1 Mo; N to 2 Mo"}, "after": {"eV_against_the_top_on_the_structures_mesh": -2.38, "parting_C1–N5_Å": 3.08, "bonded": "C to 2 Mo; H to 1 Mo; N to 2 Mo"}}, "at_the_top": {"bonds_to_the_slab_Å": {"C1–Mo(s)": [2.53], "N5–Mo(s)": [2.18, 2.53]}, "own_bonds_Å": {"C1–H2": 1.09, "C1–H3": 1.09, "C1–H4": 1.11, "N5–H6": 1.03, "N5–H7": 1.03}, "bader_charge_e": -0.28, "bader_charges_e": {"C1": -0.1, "H2": 0.04, "H3": 0.04, "H4": 0.02, "N5": -1.01, "H6": 0.37, "H7": 0.36}, "work_function_eV": {"clean": 4.15, "with_it": 3.61}, "d_band_centre_of_the_bonded_atoms_when_clean_eV": -0.3, "largest_move_of_a_slab_atom_Å": 0.14, "wavenumbers_cm-1": "721i 81 94 152 189 197 377 555 628 777 798 859 1102 1342 1372 1468 2744 3042 3131 3282 3401", "structure_Å": "C1 0.00 0.00 2.29; H2 -0.41 -0.69 3.04; H3 0.37 0.95 2.69; H4 0.76 -0.52 1.67; N5 -1.71 0.59 1.55; H6 -2.28 -0.09 2.07; H7 -1.80 1.52 1.98; Mo(s) -0.47 0.16 -0.19; Mo(s) -3.34 0.16 -0.33"}}, "notes": ["No barrier was sought between the gas and its adsorbed state."], "run_times": ["a search for a fragment's poses with the learned potential PET-MAD (115 atoms): 300 s on 16 vCPUs (Intel Xeon).", "a search for a step's saddles with the learned potential PET-MAD (115 atoms): 2,076 s on 16 vCPUs (AMD EPYC).", "rev-vdW-DF2 search for a saddle and its ends in our DFT code, with the learned potential PET-MAD choosing the steps, 2 runs (115 atoms): 1,303 to 1,555 s each on 16 vCPUs (AMD EPYC, Intel Xeon).", "rev-vdW-DF2 relaxation of a slab in our DFT code (108 atoms): 56 s on 16 vCPUs (AMD EPYC).", "rev-vdW-DF2 single point on a slab in our DFT code, with a search for lower electronic states, 3 runs (108 to 115 atoms): 31 to 1,487 s each on 16 vCPUs (AMD EPYC, Intel Xeon).", "r²SCAN+rVV10 single point on a slab in our DFT code, with a search for lower electronic states, 2 runs (108 to 115 atoms): 227 to 430 s each on 16 vCPUs (AMD EPYC, Intel Xeon).", "optB88-vdW single point on a slab in our DFT code, with a search for lower electronic states, 2 runs (108 to 115 atoms): 95 to 210 s each on 16 vCPUs (Intel Xeon).", "RPBE single point on a slab in our DFT code, with a search for lower electronic states, 2 runs (108 to 115 atoms): 122 to 441 s each on 16 vCPUs (Intel Xeon).", "searches for saddles and their ends with a learned potential, and not DFT (115 atoms): 26 s on one shared H100.", "rev-vdW-DF2 force constants of an adsorbate by finite differences in our DFT code, 2 runs (115 atoms): 509 to 1,020 s each on 16 vCPUs (AMD EPYC, Intel Xeon)."]}